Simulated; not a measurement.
{"formula": "Y6C2ON2", "space_group": "C2/m", "property": "Bader charges", "method": {"name": "r²SCAN, with Bader's analysis of the density", "program": "our DFT code", "known_error": "In our tests on over 100 crystals, our DFT code's and VASP's mean charges of an element differed by 0.01 e in the median, and by about 0.3 e at most, in perchlorates, where our DFT code's match a calculation with all the electrons."}, "notes": ["Sites are numbered by element in the order of the structure's list, and are given only where an element's atoms differ by 0.05 e or more.", "A Bader charge is not an oxidation state: in a salt it's usually smaller, and in an alloy it also counts how the atoms share the space.", "Our own script averages the atoms' charges, and gives any maximum of the density on a bond between two like atoms of a non-metal or metalloid to those atoms.", "Electrons between the atoms, as in an electride, count as an atom's unless the density has a maximum there."], "structure": {"cell": {"a": 6.131, "b": 10.597, "c": 6.091, "beta": 109.68}, "sites": [["Y", "4i", 0.2356, 0, 0.7643], ["Y", "8j", 0.2466, 0.1772, 0.2507], ["C", "4g", 0, 0.3328, 0], ["O", "2a", 0, 0, 0], ["N", "4h", 0, 0.1659, 0.5]], "relaxed_in": "r²SCAN", "starting_structure": "a calculated one from the Alexandria database"}, "values": {"mean_charges_e": {"Y": 1.77, "C": -2.28, "O": -1.53, "N": -2.0}, "charges_of_unlike_sites_e": {"Y1": 1.84, "Y2": 1.74}, "mean_basin_volumes_Å3": {"Y": 15.2, "C": 19.7, "O": 14.8, "N": 17.2}, "electrons_outside_the_atoms_per_formula_unit": 0.56}, "ground_state": {"method": "r²SCAN", "program": "our DFT code", "energy_above_hull_meV_per_atom": 27, "magnetic_order": "none"}, "notes_on_the_results": {"notes": ["The density has maxima away from the nuclei, whose 0.56 electrons per formula unit belong to no atom.", "The basins leave out 4% of the cell, where the density is under 0.001 electrons per bohr³ or belongs to no atom."]}, "run_times": {"this_property": ["Our DFT code, r²SCAN single point with Bader charges (11 atoms, 8×8×8 k-mesh): 12 s on 16 vCPUs (AMD EPYC)."]}}